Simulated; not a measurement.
{"formula": "CrFe2Co", "space_group": "P4/mmm", "property": "Bader charges", "method": {"name": "r²SCAN, with Bader's analysis of the density", "program": "our DFT code", "known_error": "In our tests on over 100 crystals, our DFT code's and VASP's mean charges of an element differed by 0.01 e in the median, and by about 0.3 e at most, in perchlorates, where our DFT code's match a calculation with all the electrons."}, "notes": ["A Bader charge is not an oxidation state: in a salt it's usually smaller, and in an alloy it also counts how the atoms share the space.", "Our own script averages the atoms' charges, and gives any maximum of the density on a bond between two like atoms of a non-metal or metalloid to those atoms.", "Electrons between the atoms, as in an electride, count as an atom's unless the density has a maximum there.", "The remaining notes are on the crystal's structure and ground state.", "r²SCAN puts the magnetic metals Cr, Fe and Co too low in energy beside many of their compounds, so one that has been made can seem unstable, most of all where that element is among its competing phases.", "r²SCAN can give a metal moments that are too large, or that the real one lacks, and can choose the wrong order."], "structure": {"cell": {"a": 3.646, "c": 3.525}, "sites": [["Cr", "1a", 0, 0, 0], ["Fe", "2e", 0, 0.5, 0.5], ["Co", "1c", 0.5, 0.5, 0]], "relaxed_in": "r²SCAN", "starting_structure": "a calculated one from the Alexandria database"}, "values": {"mean_charges_e": {"Cr": 0.6, "Fe": -0.08, "Co": -0.44}, "mean_basin_volumes_Å3": {"Cr": 10.6, "Fe": 11.9, "Co": 12.5}}, "ground_state": {"method": "r²SCAN", "program": "our DFT code", "energy_above_hull_meV_per_atom": 224, "magnetic_order": "ferrimagnetic"}, "run_times": {"this_property": ["Our DFT code, r²SCAN single point with Bader charges (4 atoms, 4,212 k-points, spin-polarised): 95 s on 4 vCPUs (AMD EPYC)."]}}